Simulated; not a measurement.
{"formula": "FrGa3Cl8", "space_group": "C2/m", "property": "band gap", "method": {"name": "HSE06, without phonons or spin–orbit coupling, but for the values that name the coupling", "program": "dft"}, "notes": ["The change that spin–orbit coupling makes to the gap is from HSE06 made self-consistent with it.", "Coordinates of k are in the reciprocal axes of the conventional cell.", "The remaining notes are on the crystal's structure and ground state.", "Nearly all the compounds of Fr from which the hull is built are copies of like elements' compounds, so a missing competing phase is likelier than usual."], "values": {"band_gap_eV": 5.06, "gap_type": "indirect", "valence_top_at": "zone-boundary point k = (0.5, 0.5, 0)", "conduction_bottom_at": "zone-boundary point k = (0, 0, 0.5)", "least_direct_gap_eV": 5.17, "least_direct_gap_at": "zone-boundary point k = (0, 0, 0.5)", "band_gap_with_spin_orbit_eV": 5.06, "least_direct_gap_with_spin_orbit_eV": 5.17}, "structure": {"cell": {"a": 9.952, "b": 7.169, "c": 10.629, "beta": 96.63}, "sites": [["Fr", "2a", 0, 0, 0], ["Ga", "2c", 0, 0, 0.5], ["Ga", "4i", 0.4406, 0, 0.7246], ["Cl", "4i", 0.308, 0, 0.5474], ["Cl", "4i", 0.342, 0, 0.8982], ["Cl", "8j", 0.0711, 0.2534, 0.7295]], "relaxed_in": "r²SCAN+rVV10", "starting_structure": "a guess, made by putting other elements into another crystal's structure, with its cell estimated from like compounds, by learned potentials and a fit to DFT's volumes"}, "ground_state": {"method": "r²SCAN+rVV10", "program": "dft", "energy_above_hull_meV_per_atom": 49, "band_gap_eV": 4.36, "band_gap_with_spin_orbit_eV": 4.36, "magnetic_order": "none"}, "notes_on_the_results": {"on_the_method": {"known_error": "In our tests on ten ionic halides to which it gave 4 to 6 eV, HSE06 was 1.1 to 2.6 eV narrower than the measured band gap."}}, "run_times": {"this_property": ["HSE06 single point with band energies, 2 runs (12 atoms): 17 s (16 k-points, bands at 3 k-points) and 23 s (18 k-points, bands at 7 k-points) on 16 vCPUs (Intel Xeon).", "HSE06+SOC single point with band energies (12 atoms, 16 k-points, bands at 3 k-points): 12 min on 32 vCPUs (Intel Xeon).", "Together these used 6.6 vCPU-hours."]}}